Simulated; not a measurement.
{"formula": "C15H16O5", "space_group": "P-1", "property": "effective masses", "method": {"name": "r²SCAN+rVV10 without spin–orbit coupling or phonons, as the bare bands' conductivity masses, averaged over each edge's carriers at 300 K", "program": "The DFT code and BoltzTraP2 26.3.1"}, "notes": ["A carrier's mass is the harmonic mean over directions.", "The distance to the next band is the least at one k-point, among the states within 0.1 eV of the edge.", "A density-of-states mass gives the effective density of states at 300 K, and can lie under the conductivity mass where a band isn't parabolic.", "Values are capped at 50 mₑ. A heavier mass is only rough, and the interpolation's noise can make it far too light.", "Coordinates of k are in the reciprocal axes of the conventional cell.", "The remaining notes are on the crystal's structure and ground state.", "In a crystal of molecules, the gap in r²SCAN+rVV10 was typically 35 to 45% narrower than by G₀W₀ in our tests."], "caution": "Some of these results are doubtful; see the notes after them.", "values": {"electron_mass_mₑ": 9.0, "electron_masses_by_direction_mₑ": {"at 14° from a": 4.0, "at 3° from [11−1]": 14, "at 18° from [011]": "over 50"}, "electron_density_of_states_mass_mₑ": 7.5, "effective_density_of_conduction_states_at_300_K_per_cm3": 5.1e+20, "conduction_bottom_at": "zone-boundary point k = (0.5, −0.5, 0.5)", "distance_to_the_next_conduction_band_eV": 0.03, "hole_mass_mₑ": 19, "hole_masses_by_direction_mₑ": {"at 17° from [01−1]": 9.5, "at 11° from [111]": 28, "at 25° from [1−1−1]": "over 50"}, "hole_density_of_states_mass_mₑ": 13, "effective_density_of_valence_states_at_300_K_per_cm3": 1.2e+21, "valence_top_at": "near k = (0.18, 0.43, −0.17)", "distance_to_the_next_valence_band_eV": 0.0}, "structure": {"cell": {"a": 7.13, "b": 8.935, "c": 10.482, "alpha": 95.27, "beta": 89.62, "gamma": 107.54}, "sites": [["C", "2i", 0.0045, 0.1792, 0.2097], ["C", "2i", 0.0069, 0.6967, 0.426], ["C", "2i", 0.0261, 0.2387, 0.8682], ["C", "2i", 0.0329, 0.336, 0.1779], ["C", "2i", 0.0578, 0.1421, 0.7476], ["C", "2i", 0.1306, 0.9846, 0.2955], ["C", "2i", 0.1406, 0.2401, 0.6367], ["C", "2i", 0.1583, 0.1341, 0.2703], ["C", "2i", 0.1795, 0.9302, 0.8099], ["C", "2i", 0.1835, 0.8349, 0.4746], ["C", "2i", 0.2784, 0.9298, 0.3639], ["C", "2i", 0.307, 0.7406, 0.8931], ["C", "2i", 0.3388, 0.8898, 0.8611], ["C", "2i", 0.4529, 0.6786, 0.9519], ["C", "2i", 0.4691, 0.3954, 0.6128], ["H", "2i", 0.0314, 0.8411, 0.0582], ["H", "2i", 0.0651, 0.3693, 0.495], ["H", "2i", 0.0529, 0.6149, 0.3576], ["H", "2i", 0.0785, 0.6976, 0.1495], ["H", "2i", 0.1638, 0.3253, 0.9024], ["H", "2i", 0.1341, 0.9114, 0.5457], ["H", "2i", 0.1919, 0.1657, 0.565], ["H", "2i", 0.2945, 0.2246, 0.2994], ["H", "2i", 0.2906, 0.792, 0.5214], ["H", "2i", 0.3379, 0.8537, 0.2975], ["H", "2i", 0.4017, 0.0319, 0.3978], ["H", "2i", 0.3953, 0.6279, 0.0406], ["H", "2i", 0.4099, 0.5112, 0.3382], ["H", "2i", 0.4823, 0.976, 0.8753], ["H", "2i", 0.4086, 0.2284, 0.028], ["H", "2i", 0.4808, 0.5847, 0.8874], ["O", "2i", 0.1295, 0.632, 0.8742], ["O", "2i", 0.1835, 0.4471, 0.1908], ["O", "2i", 0.2183, 0.0773, 0.7788], ["O", "2i", 0.3103, 0.3672, 0.6858], ["O", "2i", 0.4785, 0.3266, 0.5093]], "relaxed_in": "r²SCAN+rVV10", "starting_structure": "a measured one from the Crystallography Open Database"}, "ground_state": {"method": "r²SCAN+rVV10", "program": "dft", "energy_above_hull_meV_per_atom": 198, "magnetic_order": "none"}, "notes_on_the_results": {"notes": ["Electrons, whose edge lies at the zone-boundary point k = (0.5, −0.5, 0.5): 3.96 mₑ at 14° from a, 14.3 at 3° from [11−1] and 80 at 18° from [011], with a harmonic mean of 8.96. Their density-of-states mass, with all bands and valleys, is 7.47 mₑ. At the edge's own wavevector, the next band lies 0.16 eV higher. Among the states within 0.1 eV of the edge, that vertical distance falls to about 0.03 eV.", "Holes, whose edge lies at a point near k = (0.18, 0.43, −0.17): 9.50 mₑ at 17° from [01−1], 27.7 at 11° from [111] and 61 at 25° from [1−1−1], with a harmonic mean of 19.0. Their density-of-states mass, with all bands and valleys, is 12.8 mₑ. At the edge's own wavevector, the next band lies 0.09 eV lower. Among the states within 0.1 eV of the edge, that vertical distance falls to zero.", "HSE06 puts the valence top at zone-boundary point k = (0, 0.5, 0), so the holes' masses may differ from these.", "The remaining notes are on the crystal's structure and ground state.", "Its volume ends 8% smaller than in the measured structure from which it began. The calculation leaves out thermal and zero-point expansion."], "on_the_method": {"known_error": "We have no test on crystals of molecules or on bands as narrow as its electrons' and holes', whose masses depend strongly on the functional, and whose real carriers often hop as small polarons."}}, "run_times": {"this_property": ["r²SCAN+rVV10 single point with band energies, 5 runs (72 atoms, 18 k-points): from 8 s (bands at 1 k-point) to 2.2 min (bands at 299 k-points) on 16 vCPUs, summing to 4.7 min.", "BoltzTraP2, band interpolation and Boltzmann transport (72 atoms, 4 bands, 309 irreducible k-points): 3 s on 4 vCPUs (AMD EPYC).", "Together these used 76 vCPU-minutes."]}}